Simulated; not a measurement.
{"formula": "C14H14CoN8O2", "space_group": "P2_1/c", "property": "electric field gradients and quadrupole couplings", "method": {"name": "r²SCAN+rVV10", "program": "dft", "known_error": "In our tests on 74 crystals, none a known magnet or with a U, 83 quadrupole couplings lay typically 10% from the measured ones, but small ones can be far off, and in four salts with nearly degenerate d orbitals Fe's Mössbauer splittings were mostly 1.6 to 3 times too large."}, "notes": ["The gradients are for atoms at rest. Vzz is the tensor's principal value of largest size. A coupling is the size of eQVzz/h, for the isotope's tabulated quadrupole moment Q (Stone, IAEA, INDC(NDS)-0833, 2021). A site's number counts its element's sites in the structure's order.", "The gradients are those of the magnetic state, whose order, uneven filling of the orbitals or slight distortion can give a site a gradient or an asymmetry that the structure's symmetry forbids. Where it makes a site's atoms differ, the largest is given. An NQR line leaves out the hyperfine field of that order, which would split it.", "Our tests had no ²H, and no ¹⁴N in a molecule. Where water or a CH₃, NH₃ or NH₄ group turns, a measured coupling is an average, and can be far smaller.", "The remaining notes are on the crystal's structure and ground state.", "r²SCAN makes azides too stable beside N₂. So an azide can seem stable though the real one would release energy by giving off N₂.", "Without a U, the gap in r²SCAN+rVV10 of a compound with moments on an open d shell can be several times too narrow.", "r²SCAN+rVV10 can choose the wrong magnetic order, or give one to a crystal that really has none."], "caution": "Some of these results are doubtful; see the notes after them.", "structure": {"cell": {"a": 11.478, "b": 8.32, "c": 7.804, "beta": 94.16}, "sites": [["Co", "2a", 0, 0, 0], ["C", "4e", 0.1237, 0.1761, 0.5202], ["C", "4e", 0.2035, 0.0583, 0.4837], ["C", "4e", 0.2436, 0.1242, 0.9321], ["C", "4e", 0.3069, 0.1028, 0.4143], ["C", "4e", 0.328, 0.2336, 0.8914], ["C", "4e", 0.3732, 0.6921, 0.909], ["C", "4e", 0.3929, 0.52, 0.8626], ["O", "4e", 0.4757, 0.021, 0.2831], ["N", "4e", 0.0552, 0.6008, 0.2771], ["N", "4e", 0.0813, 0.7223, 0.215], ["N", "4e", 0.1107, 0.661, 0.6445], ["N", "4e", 0.1412, 0.1677, 0.9915], ["H", "4e", 0.0423, 0.1434, 0.5729], ["H", "4e", 0.1831, 0.5664, 0.0057], ["H", "4e", 0.2561, -0.0037, 0.915], ["H", "4e", 0.2906, 0.7325, 0.8443], ["H", "4e", 0.3651, 0.7044, 0.047], ["H", "4e", 0.4078, 0.1917, 0.84], ["H", "4e", 0.4442, 0.7333, 0.3692]], "relaxed_in": "r²SCAN+rVV10", "starting_structure": "a measured one from the Crystallography Open Database"}, "values": {"sites": {"Co": {"Vzz_1e21_V_per_m2": -11.7, "asymmetry": 0.97, "Vzz_axis": "at 79° to its shortest bond (to N)", "isotope": "59Co", "quadrupole_coupling_size_MHz": 119, "highest_NQR_line_MHz": 22.9}, "C1": {"Vzz_1e21_V_per_m2": 3.01, "asymmetry": 0.73}, "C2": {"Vzz_1e21_V_per_m2": 3.22, "asymmetry": 0.05}, "C3": {"Vzz_1e21_V_per_m2": 2.98, "asymmetry": 0.84}, "C4": {"Vzz_1e21_V_per_m2": 3.19, "asymmetry": 0.3}, "C5": {"Vzz_1e21_V_per_m2": 3.45, "asymmetry": 0.14}, "C6": {"Vzz_1e21_V_per_m2": -0.87, "asymmetry": 0.67}, "C7": {"Vzz_1e21_V_per_m2": 5.16, "asymmetry": 0.16}, "O": {"Vzz_1e21_V_per_m2": -18.5, "asymmetry": 0.33, "isotope": "17O", "quadrupole_coupling_size_MHz": 11.4, "highest_NQR_line_MHz": 3.36}, "N1": {"Vzz_1e21_V_per_m2": 4.14, "asymmetry": 0.44, "isotope": "14N", "quadrupole_coupling_size_MHz": 2.05, "highest_NQR_line_MHz": 1.76}, "N2": {"Vzz_1e21_V_per_m2": -0.83, "asymmetry": 0.27, "isotope": "14N", "quadrupole_coupling_size_MHz": 0.411, "highest_NQR_line_MHz": 0.336}, "N3": {"Vzz_1e21_V_per_m2": 4.39, "asymmetry": 0.17, "isotope": "14N", "quadrupole_coupling_size_MHz": 2.17, "highest_NQR_line_MHz": 1.72}, "N4": {"Vzz_1e21_V_per_m2": -7.41, "asymmetry": 0.29, "isotope": "14N", "quadrupole_coupling_size_MHz": 3.66, "highest_NQR_line_MHz": 3.01}, "H1": {"Vzz_1e21_V_per_m2": 2.83, "asymmetry": 0.06, "isotope": "2H", "quadrupole_coupling_size_MHz": 0.196, "highest_NQR_line_MHz": 0.15}, "H2": {"Vzz_1e21_V_per_m2": 2.9, "asymmetry": 0.06, "isotope": "2H", "quadrupole_coupling_size_MHz": 0.2, "highest_NQR_line_MHz": 0.153}, "H3": {"Vzz_1e21_V_per_m2": 2.86, "asymmetry": 0.07, "isotope": "2H", "quadrupole_coupling_size_MHz": 0.197, "highest_NQR_line_MHz": 0.152}, "H4": {"Vzz_1e21_V_per_m2": 2.79, "asymmetry": 0.03, "isotope": "2H", "quadrupole_coupling_size_MHz": 0.193, "highest_NQR_line_MHz": 0.146}, "H5": {"Vzz_1e21_V_per_m2": 2.8, "asymmetry": 0.03, "isotope": "2H", "quadrupole_coupling_size_MHz": 0.193, "highest_NQR_line_MHz": 0.147}, "H6": {"Vzz_1e21_V_per_m2": 2.77, "asymmetry": 0.03, "isotope": "2H", "quadrupole_coupling_size_MHz": 0.192, "highest_NQR_line_MHz": 0.145}, "H7": {"Vzz_1e21_V_per_m2": 2.72, "asymmetry": 0.03, "isotope": "2H", "quadrupole_coupling_size_MHz": 0.188, "highest_NQR_line_MHz": 0.142}}}, "ground_state": {"method": "r²SCAN+rVV10", "program": "dft", "energy_above_hull_meV_per_atom": 288, "magnetic_order": "antiferromagnetic"}, "notes_on_the_results": {"notes": ["By Löwdin's projections, Co's d orbitals hold 7.29 electrons, and dxy + dx²−y² − (dxz + dyz)/2 − dz² is −0.40, with z along the axis of Vzz. These counts move charge from anions to cations, so they compare only between sites with like neighbours, and to about 0.03 electron. A positive imbalance makes Vzz more positive, but uneven p orbitals, which aren't counted, often outweigh it.", "Where the asymmetry is near 1, Vzz's sign and axis say little."]}, "run_times": {"this_property": ["r²SCAN+rVV10 single point with electric field gradients (78 atoms, 60 k-points, spin-polarised): 4.3 min on 16 vCPUs (AMD EPYC).", "r²SCAN+rVV10 single point (78 atoms, 60 k-points, spin-polarised): 3.5 min on 16 vCPUs (AMD EPYC).", "Together these used 2.1 vCPU-hours."]}}